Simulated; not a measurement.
{"formula": "CaBi2RuO8", "space_group": "P2/m", "property": "phonon spectrum", "method": {"name": "harmonic phonons by finite displacements in r²SCAN", "program": "The DFT code for the forces and phonopy 4.13 for the interpolation, with our own scripts for the force constants and sums", "known_error": "In our tests on crystals that r²SCAN makes magnetic metals, the highest optical frequency at Γ, without any longitudinal shift, was typically 4% from the measured one and at worst 19% (12 crystals), but it gave a stable ferromagnet (hcp Co) a large imaginary mode in two programs."}, "notes": ["The force constants are from frozen waves at 8 distinct wavevectors, on a superlattice that is at least 9 Å across. The softest waves were calculated again with more k-points.", "The electrons are smeared by 0.15 eV, which weakens any anomaly that comes from the Fermi surface.", "The sums over the modes are given whether or not the crystal survives to each temperature, and leave out anharmonicity, thermal expansion, the electrons' part and the spins' part.", "The k-points can move a metal's low modes far: in our tests a denser mesh raised one by half in one metal, and made a large imaginary one real in another.", "The spectrum is that of this magnetic state, and weak moments that the real metal lacks could hide an instability.", "An instability that the Fermi surface causes between the calculated wavevectors could be missed, as could a weak one to a uniform strain.", "The Debye temperature is that of a Debye spectrum with the same mean frequency, and can lie far from the usual one, which rests on the sound waves.", "Wavevectors q are in the reciprocal axes of the conventional cell.", "The vibrations are calculated without spin–orbit coupling, which can shift them with such heavy atoms.", "The remaining notes are on the crystal's structure and ground state.", "Without a U, r²SCAN can turn an insulating oxide or halide with moments into a metal.", "The magnetic orders were compared without spin–orbit coupling, which is strong on Ru, and can change which is lowest.", "r²SCAN can give a metal moments that are too large, or that the real one lacks, and can choose the wrong order."], "caution": "Some of these results are doubtful; see the notes after them.", "values": {"has_imaginary_modes": false, "highest_frequency_cm-1": 651, "optical_frequencies_at_gamma_cm-1": [69, 70, 104, 119, 124, 164, 185, 185, 195, 212, 224, 231, 245, 250, 274, 278, 331, 354, 401, 408, 408, 414, 416, 418, 476, 476, 489, 514, 517, 534, 547, 607, 641], "frequencies_at_zone_boundary_cm-1": {"q = (0, 1/2, 1/2)": [21, 87, 98, 101, 104, 119, 125, 131, 174, 176, 180, 183, 191, 204, 235, 238, 260, 268, 276, 296, 307, 363, 396, 397, 413, 427, 437, 465, 495, 495, 513, 516, 535, 572, 629, 638], "q = (1/2, 1/2, 0)": [35, 87, 96, 101, 105, 118, 131, 132, 167, 173, 182, 184, 195, 202, 234, 251, 260, 267, 275, 296, 307, 359, 398, 398, 414, 429, 436, 464, 493, 496, 511, 519, 537, 569, 630, 637], "q = (1/2, 1/2, 1/2)": [39, 69, 72, 83, 87, 140, 155, 160, 167, 170, 186, 199, 208, 219, 247, 257, 262, 281, 301, 309, 376, 388, 408, 416, 417, 421, 422, 432, 470, 483, 523, 526, 527, 540, 633, 645], "q = (0, 1/2, 0)": [54, 56, 65, 67, 121, 124, 126, 132, 140, 163, 188, 194, 223, 232, 243, 249, 256, 264, 265, 328, 378, 387, 406, 410, 419, 428, 432, 474, 474, 503, 506, 518, 536, 556, 614, 640], "q = (1/2, 0, 1/2)": [56, 59, 61, 63, 70, 114, 117, 136, 165, 178, 192, 211, 212, 213, 230, 251, 257, 288, 309, 326, 348, 394, 396, 416, 418, 419, 421, 426, 480, 485, 522, 527, 531, 536, 628, 646], "q = (1/2, 0, 0)": [66, 66, 74, 105, 112, 122, 126, 130, 148, 157, 170, 177, 193, 212, 220, 250, 278, 297, 299, 302, 328, 337, 373, 411, 426, 433, 438, 466, 493, 499, 501, 527, 538, 554, 633, 639], "q = (0, 0, 1/2)": [66, 70, 74, 106, 111, 121, 130, 132, 147, 160, 163, 179, 186, 209, 222, 239, 278, 296, 300, 305, 323, 343, 373, 411, 426, 434, 437, 464, 492, 502, 505, 524, 534, 555, 630, 640]}, "dispersion_cm-1": {"(ζ, 0, 0)": {"ζ = 0": [0, 0, 0, 69, 70, 104, 119, 124, 164, 185, 185, 195, 212, 224, 231, 245, 250, 274, 278, 331, 354, 401, 408, 408, 414, 416, 418, 476, 476, 489, 514, 517, 534, 547, 607, 641], "ζ = 1/4*": [46, 61, 71, 72, 95, 109, 123, 130, 162, 168, 181, 192, 202, 216, 233, 255, 270, 273, 276, 327, 349, 353, 383, 413, 420, 422, 428, 468, 491, 494, 500, 534, 540, 541, 623, 641], "ζ = 1/2": [66, 66, 74, 105, 112, 122, 126, 130, 148, 157, 170, 177, 193, 212, 220, 250, 278, 297, 299, 302, 328, 337, 373, 411, 426, 433, 438, 466, 493, 499, 501, 527, 538, 554, 633, 639]}, "(0, ζ, 0)": {"ζ = 0": [0, 0, 0, 69, 70, 104, 119, 124, 164, 185, 185, 195, 212, 224, 231, 245, 250, 274, 278, 331, 354, 401, 408, 408, 414, 416, 418, 476, 476, 489, 514, 517, 534, 547, 607, 641], "ζ = 1/4*": [31, 39, 66, 76, 89, 89, 125, 140, 163, 165, 191, 196, 206, 226, 236, 250, 256, 268, 273, 330, 387, 395, 398, 407, 412, 419, 426, 472, 475, 492, 515, 517, 535, 552, 611, 641], "ζ = 1/2": [54, 56, 65, 67, 121, 124, 126, 132, 140, 163, 188, 194, 223, 232, 243, 249, 256, 264, 265, 328, 378, 387, 406, 410, 419, 428, 432, 474, 474, 503, 506, 518, 536, 556, 614, 640]}, "(0, 0, ζ)": {"ζ = 0": [0, 0, 0, 69, 70, 104, 119, 124, 164, 185, 185, 195, 212, 224, 231, 245, 250, 274, 278, 331, 354, 401, 408, 408, 414, 416, 418, 476, 476, 489, 514, 517, 534, 547, 607, 641], "ζ = 1/4*": [46, 65, 71, 72, 93, 109, 122, 130, 163, 167, 178, 189, 205, 217, 234, 248, 270, 274, 277, 326, 351, 352, 383, 413, 420, 421, 427, 467, 491, 495, 501, 533, 539, 542, 622, 641], "ζ = 1/2": [66, 70, 74, 106, 111, 121, 130, 132, 147, 160, 163, 179, 186, 209, 222, 239, 278, 296, 300, 305, 323, 343, 373, 411, 426, 434, 437, 464, 492, 502, 505, 524, 534, 555, 630, 640]}}, "density_of_states": {"bin_width_cm-1": 40, "percent_of_modes": [0, 7, 9, 8, 10, 7, 10, 5, 3, 5, 11, 3, 8, 8, 1, 4, 2]}, "mean_frequency_cm-1": 309, "mean_frequency_by_element_cm-1": {"Ca": 240, "Bi": 133, "Ru": 237, "O": 371}, "debye_temperature_of_the_mean_frequency_K": 593, "widest_gap_cm-1": 35, "branch_groups": [{"branches": 34, "range_cm-1": [0, 572], "kinetic_energy_percent": {"O": 65, "Bi": 18}}, {"branches": 2, "range_cm-1": [607, 651], "kinetic_energy_percent": {"O": 98}}], "zero_point_energy_meV_per_atom": 57.5, "vibrational_free_energy_meV_per_atom": {"50 K": 57, "100 K": 55, "200 K": 44, "298 K": 25, "600 K": -72, "1000 K": -257}, "vibrational_entropy_J_per_K_mol_atoms": {"50 K": 1.9, "100 K": 6.2, "200 K": 15.1, "298 K": 22.5, "600 K": 38.0, "1000 K": 50.2}, "isochoric_heat_capacity_J_per_K_mol_atoms": {"50 K": 3.8, "100 K": 9.1, "200 K": 16.6, "298 K": 20.2, "600 K": 23.6, "1000 K": 24.4}, "isochoric_specific_heat_at_298_K_J_per_g_K": 0.353, "mean_on_site_force_constant_N_per_m": {"Ca": 162, "Bi": 311, "Ru": 414, "O": 153}, "rms_displacement_along_one_axis_at_298_K_Å": null, "rms_displacement_along_one_axis_at_0_K_Å": null, "rms_displacement_by_axis_at_298_K_Å": null}, "structure": {"cell": {"a": 4.887, "b": 6.739, "c": 4.892, "beta": 91.77}, "sites": [["Ca", "1a", 0, 0, 0], ["Bi", "2l", 0.5, 0.2537, 0.5], ["Ru", "1b", 0, 0.5, 0], ["O", "2m", 0.3157, 0, 0.6806], ["O", "2n", 0.2836, 0.5, 0.7112], ["O", "4o", 0.1905, 0.2832, 0.1867]], "relaxed_in": "r²SCAN", "starting_structure": "a calculated one from the Alexandria database"}, "ground_state": {"method": "r²SCAN", "program": "dft", "energy_above_hull_meV_per_atom": 94, "magnetic_order": "antiferromagnetic"}, "notes_on_the_results": {"notes": ["No mode is imaginary at the wavevectors that were calculated. Between them the interpolation dips to 17i cm⁻¹ in a few modes, which is probably its own error. Calculated directly at q = (1/8, 0, −1/8), where it gave 17i, the lowest mode is 23 cm⁻¹.", "The zone's boundary is listed only where a wave doubles the cell. The softest mode there has 50% of its kinetic energy on Bi and 40% on O. O moves furthest.", "The displacements are unsettled and may be far off, and the sums at 50 to 200 K are less sure than the rest, since they rest on the longest waves, which the interpolation makes too soft.", "It's calculated as a metal, without LO–TO splitting, so if the real crystal has a gap, the top of each band of modes may be too low.", "The forces are those of its calculated antiferromagnetic order at 0 K.", "The dispersion's lines are in the reciprocal axes of the conventional cell, and run from Γ up to the wave that doubles the primitive cell. A point with * is interpolated, which is least sure for the lowest branches, and can make a real mode imaginary. On a superlattice under 10 Å across, a low mode with * can be off by half or more, as one was in our test of HfVGe. Here the interpolation may well make the lowest modes too soft.", "The remaining notes are on the crystal's structure and ground state.", "The crystal's structure is within 0.1 Å of space group Cmmm."]}, "run_times": {"this_property": ["r²SCAN single point, 122 runs (spin-polarised): from 35 s (24 atoms, 240 k-points) to 8.0 min (48 atoms, 120 k-points) on 16 vCPUs, summing to 5.6 h.", "r²SCAN single point, 11 runs (192 atoms, 36 k-points, spin-polarised): 5.9 to 17 min each on 32 vCPUs, summing to 2.2 h.", "phonopy, phonon spectrum and thermal properties from given force constants (12 atoms): 2 s on 4 vCPUs (AMD EPYC).", "phonopy, phonon density of states from given force constants (12 atoms): 1 s on 4 vCPUs (AMD EPYC).", "phonopy, phonon dispersion from given force constants (12 atoms): 1 s on 4 vCPUs (AMD EPYC).", "Together these used 161 vCPU-hours."]}}